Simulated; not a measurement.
{"formula": "Ba3SnO", "space_group": "Pm-3m", "property": "core-level binding energy in X-ray photoemission", "of": {"line": "O 1s"}, "method": {"name": "HSE06 without the valence electrons' spin–orbit coupling, with a core electron lifted to the Fermi level on one atom in a supercell of 40 atoms, and the valence electrons relaxed (ΔSCF)", "program": "dft", "known_error": "In our tests without moments, this calculation in HSE06 missed 25 measured lines of B to Ti by 0.45 eV on average, mostly on the low side."}, "notes": ["The energies are the calculation's own, with no measured line to set their scale. In the supercell, the DFT code's search for a lower state of the electrons was off. Satellites, vibrations and surfaces are left out."], "caution": "Some of these results are doubtful; see the notes after them.", "values": {"binding_energy_from_the_fermi_level_eV": 528.84, "counted_from": "the Fermi level"}, "structure": {"cell": {"a": 5.436}, "sites": [["Ba", "3c", 0, 0.5, 0.5], ["Sn", "1a", 0, 0, 0], ["O", "1b", 0.5, 0.5, 0.5]], "relaxed_in": "r²SCAN+rVV10", "starting_structure": "a measured one from the Crystallography Open Database"}, "ground_state": {"method": "r²SCAN+rVV10", "program": "dft", "energy_above_hull_meV_per_atom": 0, "magnetic_order": "none"}, "notes_on_the_results": {"notes": ["The crystal has few states at the Fermi level, so the lifted electron may raise that level in the supercell, and the energy with it. In r²SCAN such crystals' lines lay up to 0.8 eV above those with the electron taken out.", "The same calculation in plain r²SCAN gives 529.53 eV. Part of that difference is the core's own, and alike in all of the element's crystals.", "The energies include −0.10 eV, by which a finer search of the k-points moves their zero in the ground state's own functional.", "The remaining notes are on the crystal's structure and ground state.", "The ground state's bands, in r²SCAN+rVV10, touch or overlap only slightly, and that functional can close a real gap."]}, "run_times": {"this_property": ["HSE06 single point (5 atoms, 6×6×6 k-mesh): 33 s on 16 vCPUs (AMD EPYC).", "HSE06 ΔSCF core-level binding energy from a ground state and a spin-polarised core-hole run (40 atoms, 3×3×3 k-mesh): 16 min on 32 vCPUs (AMD EPYC).", "r²SCAN+rVV10 single point (5 atoms, 6×6×6 k-mesh): 7 s on 4 vCPUs (AMD EPYC).", "r²SCAN single point (5 atoms, 6×6×6 k-mesh): 5 s on 4 vCPUs (AMD EPYC).", "r²SCAN ΔSCF core-level binding energy from a ground state and a spin-polarised core-hole run (40 atoms, 3×3×3 k-mesh): 44 s on 16 vCPUs (AMD EPYC).", "Together these used 9.0 vCPU-hours."]}}